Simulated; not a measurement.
{"formula": "Rb2Pu3O8(SeO3)2", "space_group": "P-1", "property": "relaxed structure and formation energy", "method": {"name": "r²SCAN", "program": "dft", "known_error": "On compounds of Pa to Cm in our tests, with or without rVV10, it missed over 50 measured formation enthalpies by 0.07 to 0.08 eV per atom and 147 volumes by 2.2% on average."}, "notes": ["The values with spin–orbit coupling rest on a further run, with no atom moved and the spins started along c. All the others leave it out. With Pa to Cm we haven't tested the coupling's effect on the formation energy against measurement, and it can differ much between functionals and between programs.", "The hull is built from a list of measured and predicted phases of these elements, in the same method. Most of those were relaxed by a learned potential and then loosely by DFT, which in a few left the potential's cell as it was.", "In our tests the cohesive energies of Th to Cm missed by up to 1 eV per atom.", "The density takes Pu's mass number as 244.", "A label such as Pu1 counts that element's sites, in the structure's order.", "Our list of phases has no other structure of this formula, so none was compared.", "A partly filled 5f shell has several states in r²SCAN, and a calculation can end in one that is up to 0.1 eV per atom above the lowest, with another gap and another ranking of the magnetic orders.", "The moments on plutonium are the spins alone, without the orbital moment, which opposes the spin and is usually as large or larger. The real moments on plutonium, and their order, may be quite different, or they may vanish.", "Plutonium has no stable isotope, so this crystal is radioactive.", "r²SCAN can choose the wrong magnetic order, or give one to a crystal that really has none."], "caution": "Some of these results are doubtful; see the notes after them.", "values": {"formation_energy_eV_per_atom": -2.187, "energy_above_hull_meV_per_atom": 0, "cohesive_energy_eV_per_atom": 4.86, "band_gap_eV": 1.1, "gap_is_direct": false, "least_direct_gap_eV": 1.14, "density_g_per_cm3": 5.66, "volume_Å3_per_atom": 17.95, "magnetic_order": "ferromagnetic", "kind_of_order_is_decided_in_this_method": false, "net_moment_μB_per_formula_unit": 6.0, "formation_energy_with_spin_orbit_eV_per_atom": -2.234, "band_gap_with_spin_orbit_eV": 1.06, "dimensions_of_bonding": 3, "is_polar": false, "nearest_neighbours_Å": {"Se–O": 1.69, "Pu–O": 1.77, "Rb–O": 2.87}, "neighbours": {"Rb": "8 O at 2.87 to 3.37 Å [1 more O at 3.65 Å]", "Pu1": "8 O (2 at 1.78, 2 at 2.22 and 4 at 2.60 to 2.70 Å, the nearest two 180° apart)", "Pu2": "7 O (2 at 1.77 and 5 at 2.25 to 2.43 Å, the nearest two 178° apart) [distorted PuO₇ pentagonal bipyramid]", "Se": "3 O (2 at 1.69 and 1 at 1.72 Å) [SeO₃ trigonal pyramid]", "O1": "1 Se at 1.72 Å, 2 Pu at 2.43 and 2.60 Å and 1 Rb at 3.37 Å", "O2 and O7": "1 Pu at 1.77 to 1.78 Å and 2 Rb at 2.95 to 3.05 Å", "O3": "1 Se at 1.69 Å, 1 Pu at 2.38 Å and 1 Rb at 2.89 Å", "O4": "3 Pu (1 at 2.22, 1 at 2.25 and 1 at 2.27 Å) and 1 Rb at 3.04 Å", "O5": "1 Se at 1.69 Å and 2 Pu at 2.43 and 2.70 Å", "O6": "1 Pu at 1.77 Å and 1 Rb at 2.87 Å"}, "shortest_distances_of_other_pairs_Å": {"Pu–Pu": 3.68, "Rb–Pu": 3.95}, "lowest_mixture_of_other_formulas": [{"formula": "PuO2(SeO3)", "space_group": "P2_1/m", "share_of_atoms": 0.333, "formation_energy_eV_per_atom": -1.93, "structure_is_by_analogy": true}, {"formula": "Rb2SeO4", "space_group": "Pnma", "share_of_atoms": 0.333, "formation_energy_eV_per_atom": -1.547, "structure_is_from": "the Materials Project"}, {"formula": "PuO2", "space_group": "Fm-3m", "share_of_atoms": 0.286, "formation_energy_eV_per_atom": -3.581, "structure_is_from": "the Materials Project"}, {"formula": "O2", "space_group": "C2/m", "share_of_atoms": 0.048, "formation_energy_eV_per_atom": -0.028, "structure_is_from": "the Materials Project"}], "energy_above_that_mixture_meV_per_atom": -4}, "structure": {"cell": {"a": 6.941, "b": 7.173, "c": 8.452, "alpha": 108.56, "beta": 100.35, "gamma": 101.68}, "sites": [["Rb", "2i", 0.2825, 0.6427, 0.1776], ["Pu", "1a", 0, 0, 0], ["Pu", "2i", 0.4055, 0.8096, 0.7776], ["Se", "2i", 0.1498, 0.3131, 0.4342], ["O", "2i", 0.0392, 0.7114, 0.7395], ["O", "2i", 0.0677, 0.2043, 0.9266], ["O", "2i", 0.2805, 0.5612, 0.4908], ["O", "2i", 0.3127, 0.9667, 0.016], ["O", "2i", 0.2787, 0.1787, 0.3105], ["O", "2i", 0.3735, 0.0003, 0.6932], ["O", "2i", 0.4295, 0.61, 0.8543]], "relaxed_in": "r²SCAN", "before_relaxation": {"source": "a guess, made by putting other elements into another crystal's structure, and relaxing or resizing it with learned potentials", "space_group": "P-1", "cell": {"a": 6.903, "b": 7.415, "c": 8.418, "alpha": 110.15, "beta": 100.77, "gamma": 98.46}, "sites": [["Rb", "2i", 0.3035, 0.6526, 0.1952], ["Pu", "1a", 0, 0, 0], ["Pu", "2i", 0.3952, 0.8159, 0.7719], ["Se", "2i", 0.1583, 0.3215, 0.4533], ["O", "2i", 0.0283, 0.7543, 0.7398], ["O", "2i", 0.0436, 0.1955, 0.922], ["O", "2i", 0.2287, 0.5651, 0.4909], ["O", "2i", 0.3129, 0.9825, 0.0247], ["O", "2i", 0.3369, 0.2229, 0.3642], ["O", "2i", 0.3625, 0.0021, 0.6868], ["O", "2i", 0.4206, 0.6199, 0.8477]]}}, "notes_on_the_results": {"notes": ["DFT reaches this structure both by itself and after a learned potential has taken the relaxation's first steps. No distortion of lower symmetry was looked for, except any that an order of spins or orbitals brings, so the crystal may be unstable against one.", "The crystal's relaxation moved far from the starting structure.", "Through its 8 O, Pu1 shares edges with 4 Pu and 2 Se. Through its 7 O, Pu2 shares edges with 3 Pu, and corners with 3 Se. Through its 3 O, Se shares an edge with 1 Pu, and corners with 3 Pu. That count leaves out Rb.", "The formation energy is relative to bcc Rb, distorted δ-Pu (not its usual form, antiferromagnetic in r²SCAN, unlike the real metal), trigonal Se and O₂ molecules.", "The magnetic order is undecided, since the lowest states are too close to rank with confidence.", "The gap depends on the order: in r²SCAN and on the same k-points, another state, with opposed spins and no net moment, has a gap that is 0.05 eV wider.", "The band gap is indirect, from Γ to the zone-boundary point k = (0.5, 0, 0). Both edges of the gap belong to the majority spin. The least direct gap within one spin lies at Γ. r²SCAN puts the filled 5f levels of plutonium too high and the empty ones too low, so the real gap may be much wider than r²SCAN's, as it was by 1.5 to 2 eV in our tests of three dioxides. Here k is in the reciprocal axes of the conventional cell."]}, "run_times": {"relaxation_and_ground_state": ["The learned potential PET-OMat, first guess at the structure, which DFT may not use (21 atoms): 11 s on 4 vCPUs (Intel Xeon).", "r²SCAN single point, 43 runs (spin-polarised): from 26 s (21 atoms, 24 k-points, light settings) to 7.1 min (84 atoms, 6 k-points, light settings) on 16 vCPUs (Intel Xeon), summing to 99 min.", "r²SCAN single point, 6 runs (21 atoms, 18 k-points, light settings): from 54 s to 4.1 min (spin-polarised) on 4 vCPUs (Intel Xeon), summing to 14 min.", "r²SCAN relaxation, with its SCF unconverged (21 atoms, 60 k-points, spin-polarised, 4 steps): 12 min on 16 vCPUs (Intel Xeon).", "r²SCAN relaxation (21 atoms, 60 k-points, spin-polarised, 18 steps): 27 min on 32 vCPUs (Intel Xeon).", "r²SCAN relaxation (21 atoms, 36 k-points, spin-polarised, 12 steps): 6.2 min on 16 vCPUs (Intel Xeon).", "r²SCAN single point with band energies, 3 runs (21 atoms, spin-polarised): from 46 s (18 k-points, bands at 15 k-points) to 3.8 min (120 k-points, bands at 145 k-points) on 16 vCPUs (Intel Xeon), summing to 7.2 min.", "r²SCAN+SOC single point with band energies (21 atoms, 18 k-points, bands at 15 k-points): 4.8 min on 16 vCPUs (Intel Xeon).", "Together these used 50 vCPU-hours."]}}